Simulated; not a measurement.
{"formula": "LiCaN", "space_group": "Pnma", "property": "Seebeck coefficient against doping and temperature", "of": {"carriers": "electrons"}, "method": {"name": "Boltzmann equation at a constant relaxation time, on HSE06's bands with spin–orbit coupling", "program": "The DFT code and BoltzTraP2 26.3.1", "known_error": "In our only tests with gaps over 1 eV in r²SCAN, on three oxides and TiCoSb, whose gaps reach 2.2 eV, it fell short of all 14 measured coefficients, typically by a third. Our tests had bands that were fitted to HSE06's levels at fewer k-points. Our checks add no k-points between the lines that a note describes, so a value can occasionally be off by several times what they show, above all where many bands cross near an edge, as in a supercell."}, "notes": ["Each mass is that of one parabolic band with as many electrons and the same conductivity or Seebeck coefficient.", "The values without an axis are for grains of all orientations side by side.", "While one sign of carrier conducts, the coefficient depends on how the relaxation time changes with energy, and not on its length. The second set of values has scattering in proportion to the density of states, which in doped crystals missed measurements by more, nearly always falling short, and sometimes had the wrong sign.", "The highest power factor is sought among the dopings of 10¹⁷ to 10²¹ per cm³ that give the coefficient the carriers' own sign, and leave the Fermi level within 0.5 eV of the gap.", "Doping only moves the Fermi level in the static crystal's bands, which is crude at 10²¹ per cm³. Phonon drag and polarons are left out, and whether the crystal can be so doped or so heated isn't calculated.", "The remaining notes are on the crystal's structure and ground state.", "The gap in r²SCAN is typically 20 to 30% too narrow, by our tests."], "values": {"net_doping_per_cm3": [1e+18, 1e+19, 1e+20, 1e+21], "seebeck_coefficient_microvolt_per_K": {"300 K": [-343, -159, -44, null], "600 K": [-433, -240, -86, null], "900 K": [-487, -292, -122, null]}, "seebeck_coefficient_with_scattering_by_density_of_states_microvolt_per_K": {"300 K": [-297, null, -24, null], "600 K": [-384, -194, -51, null], "900 K": [-435, -241, -77, null]}, "seebeck_coefficient_by_axis_microvolt_per_K": {"a": {"300 K": [null, null, -45, null], "600 K": [-434, -241, -87, null], "900 K": [-489, -294, -123, null]}, "b": {"300 K": [-342, -159, -44, null], "600 K": [-433, -240, -85, null], "900 K": [-487, -292, -121, null]}, "c": {"300 K": [-342, -159, -44, null], "600 K": [-432, -240, -85, null], "900 K": [-486, -291, -121, null]}}, "conductivity_over_relaxation_time_1e18_per_ohm_m_s": {"300 K": [0.089, 0.88, 8.0, null], "600 K": [0.086, 0.85, 7.8, null], "900 K": [0.082, 0.81, 7.6, null]}, "conductivity_over_relaxation_time_by_axis_1e18_per_ohm_m_s": {"a": {"300 K": [null, 0.99, 9.1, null], "600 K": [0.097, 0.96, 8.9, null], "900 K": [0.093, 0.93, 8.7, null]}, "b": {"300 K": [0.08, 0.78, 7.0, null], "600 K": [0.076, 0.75, 6.9, null], "900 K": [0.073, 0.72, 6.7, null]}, "c": {"300 K": [0.088, 0.87, 7.8, null], "600 K": [0.084, 0.83, 7.6, null], "900 K": [0.08, 0.8, 7.3, null]}}, "fermi_level_above_the_conduction_band_bottom_eV": {"300 K": [-0.04, 0.04, 0.24, null], "600 K": [-0.13, 0.0, 0.23, null], "900 K": [-0.24, -0.06, 0.21, null]}, "conductivity_mass_in_electron_masses": {"300 K": [0.31, 0.32, 0.35, null], "600 K": [0.33, 0.33, 0.36, null], "900 K": [0.34, 0.35, 0.37, null]}, "seebeck_mass_in_electron_masses": {"300 K": [0.31, 0.31, 0.32, null], "600 K": [0.31, 0.31, 0.32, null], "900 K": [0.32, 0.32, 0.33, null]}, "highest_power_factor_over_relaxation_time_1e10_W_per_m_K2_s": {"300 K": null, "600 K": 6.3, "900 K": 11}, "doping_at_that_power_factor_per_cm3": {"300 K": null, "600 K": 4e+19, "900 K": 8e+19}, "seebeck_coefficient_at_that_power_factor_microvolt_per_K": {"300 K": null, "600 K": -134, "900 K": -136}, "gap_of_these_bands_eV": 2.4}, "structure": {"cell": {"a": 8.453, "b": 3.643, "c": 5.507}, "sites": [["Li", "4c", 0.047, 0.25, 0.074], ["Ca", "4c", 0.156, 0.25, 0.5255], ["N", "4c", 0.4075, 0.25, 0.7393]], "relaxed_in": "r²SCAN", "starting_structure": "a calculated one from the Materials Project"}, "ground_state": {"method": "r²SCAN", "program": "dft", "energy_above_hull_meV_per_atom": 0, "magnetic_order": "none"}, "notes_on_the_results": {"notes": ["HSE06's levels were calculated at every k-point. A rough fit to them, from r²SCAN's bands, served only to choose the first of those k-points.", "The bands have a gap of 2.40 eV, against a gap of 1.91 eV in r²SCAN with spin–orbit coupling.", "Within 0.3 eV of their bottom, the conduction bands have minima at Γ (one valley).", "The sums count the calculated bands' states within 1.2 eV of the band edges, with BoltzTraP2's limit on the Fermi function's argument (fd._FD_XMAX) set to 60. For the second set, our script finds the mean squared velocity at each energy in bins of 0.005 meV, on up to eight randomly shifted k-meshes.", "BoltzTraP2 interpolated the bands from 463 k-points that symmetry leaves distinct, and misses further points near the edges by about 1 meV. The crystal's lattice planes lie up to 8.5 Å apart, so each k-point near a band edge was put on a line of 12 across the zone, at right angles to those planes. As a check, the sums were repeated with lines of half as many, and with a Fourier series that is smoother from one line to the next, each time with other random shifts. That changes the given tables of Seebeck coefficients and conductivities by 5% or less, with a coefficient's size taken as at least 86 μV/K and at most 500. Any that it changes by over 5%, or doesn't give, is null, as is an axis's coefficient wherever its conductivity is. So is any mass or power factor that rests on one, or itself changes by over 10%, or whose best doping isn't settled.", "A Seebeck coefficient is also null where the Fermi level would lie over 0.5 eV beyond the gap, which wasn't calculated."]}, "run_times": {"this_property": ["r²SCAN+SOC single point with band energies, 4 runs (12 atoms, 48 k-points): from 8 s (bands at 14 k-points) to 17 s (bands at 94 k-points) on 16 vCPUs (Intel Xeon), summing to 50 s.", "Gaussian-process model of a hybrid's correction to the bands, 4 runs: 1 to 3 s each on 4 vCPUs (AMD EPYC), summing to 8 s.", "HSE06+SOC single point with band energies, 3 runs (12 atoms, 32 k-points, light settings): from 70 s (bands at 19 k-points) to 2.0 min (bands at 24 k-points) on 16 vCPUs (Intel Xeon), summing to 5.0 min.", "HSE06+SOC single point with band energies, 3 runs (12 atoms, 32 k-points, light settings): from 9.8 min to 18 min (both of those: bands at 163 k-points) on 16 vCPUs (Intel Xeon), summing to 43 min.", "BoltzTraP2, band interpolation and Boltzmann transport, 3 runs (12 atoms, 14 bands): from 28 s (463 irreducible k-points) to 42 s (292 irreducible k-points) on 4 vCPUs (AMD EPYC), summing to 1.7 min.", "BoltzTraP2, band interpolation and search for valleys (12 atoms, 14 bands, 137 irreducible k-points): 4 s on 4 vCPUs (AMD EPYC).", "Together these used 13 vCPU-hours."]}}